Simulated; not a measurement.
{"formula": "Ba3IrO6", "space_group": "C2/m", "property": "band gap and magnetic moments under pressure", "method": {"name": "r²SCAN, from cells of slightly less and more volume with the shape and atoms relaxed, at 0 K", "program": "dft", "known_error": "In our tests of r²SCAN on nine mostly stiff crystals without moments, the gap's dE/d ln V was on average 1.0 eV from the measured one and its dE/dP 7 meV per GPa, though a soft crystal's error per GPa can be many times that, and those tests say nothing of a magnet's slopes."}, "notes": ["The slopes leave out spin–orbit coupling, which can change them.", "The remaining notes are on the crystal's structure and ground state.", "With spin–orbit coupling a gap in r²SCAN is usually too narrow, so it needn't be nearer the real one than the gap without.", "The magnetic orders were compared without spin–orbit coupling, which is strong on Ir, and can change which is lowest.", "r²SCAN can choose the wrong magnetic order, or give one to a crystal that really has none."], "caution": "Some of these results are doubtful; see the notes after them.", "structure": {"cell": {"a": 10.491, "b": 6.074, "c": 6.325, "beta": 123.43}, "sites": [["Ba", "2a", 0, 0, 0], ["Ba", "4i", 0.2413, 0, 0.727], ["Ir", "2d", 0, 0.5, 0.5], ["O", "4i", 0.2924, 0, 0.2045], ["O", "8j", 0.054, 0.2756, 0.3451]], "relaxed_in": "r²SCAN", "starting_structure": "a calculated one from the Open Quantum Materials Database"}, "values": {"gap_slope_with_pressure_meV_per_GPa": -3.2, "gap_slope_with_log_volume_eV": 0.32, "least_direct_gap_slope_with_log_volume_eV": 0.05, "log_moment_slope_with_log_volume": 0.1, "hydrostatic_bulk_modulus_GPa": 97.9}, "ground_state": {"method": "r²SCAN", "program": "dft", "energy_above_hull_meV_per_atom": 0, "band_gap_eV": 0.81, "band_gap_with_spin_orbit_eV": 0.68, "magnetic_order": "antiferromagnetic"}, "notes_on_the_results": {"notes": ["With 2% less and more volume (steps of 0.02 in ln V), and the shape and atoms relaxed, in the same magnetic order, the pressure changes by +2.06 and −1.86 GPa, which is a bulk modulus of 97.9 GPa. Each 1% of volume changes a by 0.30%, b by 0.38% and c by 0.24%, and the angles too.", "The r²SCAN gap changes by −7 meV when squeezed and by +6 meV when stretched, so dE/d ln V is 0.32 eV and dE/dP is −3.2 meV per GPa.", "The least direct gap changes by −2 meV when squeezed and by 0 meV when stretched, so its dE/d ln V is 0.05 eV and its dE/dP is −0.5 meV per GPa. The two sides differ, so that slope is rough.", "The integral of the spin density's size, which is 0.30 μB per atom, changes by −0.21% when squeezed and by +0.20% when stretched, so d ln m/d ln V is 0.10.", "In this method a strain lowers the structure's energy, so it is mechanically unstable, and these results are for it with its symmetry kept.", "A slope of under 1 eV in the volume is within the method's error, so even its sign is unsure.", "The remaining notes are on the crystal's structure and ground state.", "Without a U, the gap in r²SCAN of a compound with moments on an open d shell can be several times too narrow."]}, "run_times": {"this_property": ["r²SCAN relaxation in a fixed cell, 9 runs (20 atoms, 108 k-points, spin-polarised): from 79 s (4 steps) to 2.9 min (5 steps) on 16 vCPUs, summing to 15 min.", "r²SCAN single point with band energies, 3 runs (20 atoms, 108 k-points, bands at 50 k-points, spin-polarised): 20 to 61 s each on 16 vCPUs, summing to 1.7 min.", "Together these used 4.5 vCPU-hours."]}}